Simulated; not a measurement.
{"step": "Ir(hfac)(CO)2* → Ir(hfac)(CO)* + CO*", "covered_by": "Al*, 8 in the cell, or 4.4 a nm²", "abbreviations": {"hfac": "hexafluoroacetylacetonate, C5HO2F6"}, "face": "Ir(211)", "about": "Part of a network of reactions for the thermal atomic layer deposition of Ir on itself. The slab was cut from the crystal at rev-vdW-DF2's lattice (a = 3.859 Å), and is 8.5 Å thick, with its lowest 50% of atoms held. It has (111) terraces three atoms wide, between (100) steps. In rev-vdW-DF2's tests of this slab with Cl, CO and an adatom, a finer k-mesh than the energies' moved an energy of adsorption by up to 0.008 eV (0.4%), a wider cell (where the site was the same) by 0.009 eV (0.5%), and more held layers by 0.02 eV (1.2%), where the percentages are of those energies' mean size.", "method": "Plane-wave PAW DFT in our DFT code. rev-vdW-DF2 made the structures and vibrations, from starts that learned potentials proposed, and r²SCAN+rVV10, optB88-vdW and RPBE are single points on those structures. optB88-vdW is close kin to rev-vdW-DF2, so their agreement shows little. RPBE has no dispersion, so it binds large fragments too weakly, to the slab and to each other. A star marks what is adsorbed. Energies are electronic, with no zero-point energy unless they say so. PET-MAD ran with D3 dispersion. The slab is Ir120, with its lowest 60 atoms held, in a cell of 1.82 nm² by 27.5 Å, with a dipole correction. Its k-mesh is 2×2 shifted for structures and 2×2 shifted for energies, which are extrapolated from a Gaussian smearing of 0.2 eV. Each energy had a search for lower electronic states. rev-vdW-DF2's also tested for a magnet, and the other methods have spin only where it found one. In a bond or a structure the slab's atoms are marked (s) and the layer's (l), and z is from the slab's highest atom under the layer alone. Atoms count as bonded within 1.22 times the sum of their covalent radii plus 0.1 Å, and hollows of different stacking aren't told apart. Wavenumbers are with the slab held still, so by the reduced mass the stretch of a bond to one of its atoms is too low, by up to about half where that atom is much the lighter. The layer is held still too, so the stretch of a heavy atom's bond to one of its light atoms can be several times too low. The layer serves as the surface. Its atoms stay near their places in the lowest arrangement found in which all touch the slab, and none of the slab's moves by over about 1.8 Å. Each energy is taken against that layer alone. Whatever the equation names is added to the whole layer. Whether such a layer would form, or last at a process's temperature, isn't tested here. Each reactant and product is at its lowest found, in a cell of its own with the whole layer.", "the_layer_alone_in_rev-vdW-DF2": {"copies_by_their_bonds": {"Al to 5 Ir": 8}, "contacts_of_bonding_length_between_copies": {"Al–Al": 6}}, "search": "The learned potential PET-MAD began 18 scans and 40 guesses with the bonds half made, and refined the lowest. DFT tried 2 of its lowest paths, and a lower one may exist. Moves between sites are taken to be faster than the step.", "known_errors": ["Against 15 barriers of small molecules on Ru, Rh, Ir and NiAl, derived from measurements (three are those of functionals that match molecular beams, one of them RPBE), the mean absolute error was 0.41 eV (46% of the mean size) in rev-vdW-DF2, 0.50 (55%) in r²SCAN+rVV10, 0.35 (39%) in optB88-vdW and 0.16 (18%) in RPBE. On average rev-vdW-DF2 put the 7 from the gas 0.56 eV (77%) too low, the 5 splittings on the surface 0.29 eV (31%) too low and the 3 recombinations 0.28 eV (22%) too high. In rev-vdW-DF2, 29 differences between them of over 0.2 eV (0.87 on average) were 58% off, and 86% had the right sign. So rev-vdW-DF2 missed our pass mark (0.2 eV and 25%, with differences under 50% off and 85% right in sign). RPBE met it. Trends between faces are barely tested. No measured case had a halogen, a precursor or a large ligand, or was on Mo or a silicide.", "In all 26 whole reactions that were checked against tabulated enthalpies (of metal halides, carbonyls and RuO₄), all four methods put the way from the gaseous precursor to the film too far uphill, by a mean 1.6 to 1.9 eV a molecule (47% to 57% of the mean size). Their spread doesn't show this error, and how it's shared among the steps is unknown.", "That check is of clean faces. Among spectators only two values were checked, water's binding among O on Ru and CO's barrier to burning among O on Rh (with 0.44 of a layer, against the measured 0.5), and the mean absolute error was 0.18 eV (20% of the mean size) in rev-vdW-DF2, 0.33 (37%) in r²SCAN+rVV10, 0.18 (21%) in optB88-vdW and 0.27 (30%) in RPBE. These are too few for a pass.", "A lower arrangement may exist. A fragment that is no step's reactant has seldom had such a start.", "Of 161 random states and tops on covered faces, a search twice as long from another seed found one lower by over 0.1 eV for 29 (18%), by 1.12 eV at most, and only a higher one for 25. It found one for 1 of the 2 that had none.", "In 14 random cases with no spin in the narrower cells, VASP's r²SCAN+rVV10 gave the saddles' heights over their two ends within 0.008 eV of this program's on average (1.0% of their mean size), and 0.04 eV at worst."], "outcome": "The top is a saddle that was converged on DFT's forces, with a negative curvature along its mode. DFT relaxations from its two sides gave the structures before and after it. Those could stop at 0.05 eV/Å, so either may be a shelf and no true minimum.", "top_above_the_reactants_eV": {"covered": {"rev-vdW-DF2": 0.34, "r²SCAN+rVV10": 0.34, "optB88-vdW": 0.33, "RPBE": 0.33, "range": "0.01 eV, 3% of their mean size (0.01 eV without RPBE)"}}, "top_above_the_free_molecule_eV": {"covered": {"rev-vdW-DF2": -5.18, "r²SCAN+rVV10": -5.94, "optB88-vdW": -5.33, "RPBE": -2.81, "range": "3.13 eV, 65% of their mean size (0.76 eV without RPBE)", "signs": "agree"}, "clean": {"rev-vdW-DF2": -4.18, "r²SCAN+rVV10": -5.0, "optB88-vdW": -4.11, "RPBE": -1.64}}, "rise_of_the_top_from_the_clean_face_eV": {"rev-vdW-DF2": -0.99, "r²SCAN+rVV10": -0.95, "optB88-vdW": -1.22, "RPBE": -1.16, "range": "0.27 eV, 25% of their mean size (0.27 eV without RPBE)", "signs": "agree"}, "rates": {"about": "By transition-state theory, at kT/h over the highest in free energy of the top and the two sides, with no tunnelling, diffusion or count of equivalent paths. Where two fragments meet, a constant is per site, and is to be multiplied by both coverages. The adsorbate's atoms vibrate harmonically on a rigid slab, with imaginary modes and those under 50 cm⁻¹ raised to that, which understates the entropy of what is loosely bound. They leave out the layer's own vibrations and the entropy of its arrangements. The products apart have no energy here, so no rise to them is counted.", "°C": [200, 300, 400], "forward": {"rev-vdW-DF2_zero_point_change_to_the_top_eV": -0.03, "rev-vdW-DF2_prefactor_over_the_top_at_300_°C_per_s": "1.2e+13", "log10_rate_constant_per_s": {"rev-vdW-DF2": [9.8, 10.4, 10.8], "r²SCAN+rVV10": [9.7, 10.3, 10.8], "optB88-vdW": [9.8, 10.4, 10.9], "RPBE": [9.8, 10.4, 10.8], "range": [0.1, 0.1, 0.1], "range_without_RPBE": [0.1, 0.1, 0.1]}}, "from_the_gas": {"about": "Of an ideal gas that is trapped at every collision, and then either leaves or takes this step, on 15 sites a nm².", "collisions_per_site_and_s_at_10_Pa": [3800.0, 3400.0, 3200.0], "log10_chance_per_collision": {"rev-vdW-DF2": [0.0, 0.0, 0.0], "r²SCAN+rVV10": [0.0, 0.0, 0.0], "optB88-vdW": [0.0, 0.0, 0.0], "RPBE": [0.0, 0.0, 0.0], "range": [0.0, 0.0, 0.0], "range_without_RPBE": [0.0, 0.0, 0.0]}}}, "in_rev-vdW-DF2": {"apart": {"Ir(hfac)(CO)2*": "Ir to 3 Ir; C to 1 Ir; O to 2 Al (×2)"}, "along_the_path": {"before": {"eV_against_the_top_on_the_structures_mesh": -0.33, "parting_Ir1–C4_Å": 2.09, "bonded": "Ir to 3 Ir; C to 1 Ir; O to 2 Al (×2)"}, "top": {"eV_against_the_top_on_the_structures_mesh": 0.0, "parting_Ir1–C4_Å": 3.05, "bonded": "Ir to 3 Ir; C to 2 Ir; O to 2 Al (×2)"}, "after": {"eV_against_the_top_on_the_structures_mesh": -0.17, "parting_Ir1–C4_Å": 3.44, "bonded": "Ir to 3 Ir; C to 2 Ir; O to 2 Al (×2)"}}, "at_the_top": {"bonds_to_the_slab_Å": {"Ir1–Ir(s)": [2.58, 2.67, 2.85], "C4–Ir(s)": [1.9, 2.47], "O6–Al(l)": [1.89, 1.91], "O11–Al(l)": [1.86, 1.9]}, "own_bonds_Å": {"Ir1–C2": 1.83, "C2–O3": 1.16, "C4–O5": 1.17, "O6–C7": 1.37, "C7–C8": 1.34, "Ir1–C10": 2.11, "C8–C10": 1.48, "C10–O11": 1.45, "C10–C12": 1.54, "C12–F13": 1.35, "C12–F14": 1.37, "C12–F15": 1.35, "C7–C16": 1.51, "C16–F17": 1.37, "C16–F18": 1.35, "C16–F19": 1.35}, "bader_charge_e": -2.34, "bader_charges_e": {"Ir1": 0.28, "C2": 0.92, "O3": -1.12, "C4": 0.85, "O5": -1.09, "O6": -1.44, "C7": 0.52, "C8": 0.02, "C10": 0.35, "O11": -1.4, "C12": 1.73, "F13": -0.62, "F14": -0.64, "F15": -0.63, "C16": 1.73, "F17": -0.64, "F18": -0.63, "F19": -0.62}, "work_function_eV": {"the_layer_alone": 4.86, "with_it": 5.29}, "wavenumbers_cm-1": "160i 20 37 48 49 60 63 67 72 79 90 97 117 142 155 193 215 226 249 268 299 336 356 397 409 431 444 458 483 488 503 506 521 547 574 604 629 636 692 744 791 834 851 937 1006 1054 1057 1103 1110 1139 1175 1242 1315 1640 1893 1954 3097", "structure_Å": "Ir1 0.00 0.00 1.82; C2 1.14 0.11 3.25; O3 1.96 0.21 4.06; C4 0.44 3.02 1.72; O5 0.04 3.36 2.76; O6 -1.83 -4.07 1.94; C7 -0.99 -3.69 2.96; C8 -0.81 -2.43 3.38; H9 -0.12 -2.29 4.22; C10 -1.41 -1.18 2.85; O11 -2.54 -1.42 1.97; C12 -2.03 -0.35 3.99; F13 -3.06 -1.00 4.59; F14 -2.55 0.82 3.49; F15 -1.15 -0.03 4.95; C16 -0.22 -4.83 3.59; F17 -0.79 -6.03 3.24; F18 1.07 -4.88 3.18; F19 -0.21 -4.76 4.93; Ir(s) -0.82 0.29 -0.70; Ir(s) 1.13 2.08 0.22; Ir(s) 1.75 -0.64 0.04; Ir(s) 0.55 4.77 -0.02; Al(l) -2.01 -5.50 0.69; Al(l) -2.73 -2.86 0.80; Al(l) -3.13 -0.14 0.70"}}, "doubts": ["Some of these results are doubtful; see the notes after them."], "notes_on_the_results": {"doubts": ["On PET-MAD 44 of 112 starts of Ir(hfac)(CO)2* broke up, so it may split as it lands. Its state is only the lowest that stayed whole."]}, "run_times": ["a search for a fragment's layers with the learned potential PET-MAD (160 atoms): 3,839 s on 16 vCPUs (AMD EPYC).", "anneals by molecular dynamics, and relaxations with a learned potential, and not DFT (128 atoms): 118 s on one shared H100.", "relaxations with a learned potential, and not DFT (128 atoms): 1 s on one shared H100.", "rev-vdW-DF2 relaxation of a slab in our DFT code, 4 runs (128 atoms): 188 to 213 s each on 16 vCPUs (AMD EPYC).", "rev-vdW-DF2 single point on a slab in our DFT code, with a search for lower electronic states, 4 runs (128 to 147 atoms): 131 to 1,045 s each on 16 vCPUs (AMD EPYC, Intel Xeon).", "a search for a fragment's poses with the learned potential PET-MAD (147 atoms): 3,809 s on 16 vCPUs (Intel Xeon).", "a search for a step's saddles with the learned potential PET-MAD (147 atoms): 1,183 s on 16 vCPUs (AMD EPYC).", "rev-vdW-DF2 search for a saddle and its ends in our DFT code, with the learned potential PET-MAD choosing the steps (147 atoms): 3,934 s on 16 vCPUs (Intel Xeon).", "r²SCAN+rVV10 single point on a slab in our DFT code, with a search for lower electronic states, 2 runs (128 to 147 atoms): 359 to 443 s each on 16 vCPUs (Intel Xeon).", "optB88-vdW single point on a slab in our DFT code, with a search for lower electronic states, 2 runs (128 to 147 atoms): 69 to 319 s each on 16 vCPUs (AMD EPYC, Intel Xeon).", "RPBE single point on a slab in our DFT code, with a search for lower electronic states, 2 runs (128 to 147 atoms): 69 to 103 s each on 16 vCPUs (AMD EPYC).", "rev-vdW-DF2 force constants of an adsorbate by finite differences in our DFT code, 4 runs (147 atoms): 2,634 to 2,870 s each on 16 vCPUs (Intel Xeon)."]}